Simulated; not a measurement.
{"material": "amorphous Hf₅₇Al₃₇Zr₆ oxide", "family": "amorphous high-κ oxides", "design": {"base": "Hf", "second": "Al", "second_percent": 37, "third": "Zr", "third_percent": 6, "fourth": null, "fourth_percent": 0, "nitrogen": 0}, "nominal_atomic_percent": {"Al": 13.14, "Hf": 20.25, "O": 64.48, "Zr": 2.13}, "method": "One cell of this glass, which learned potentials quenched from the melt and DFT then relaxed. One cell's values scatter about the glass's. Springs kept the hot anions from pairing. So fast a quench leaves more disorder than a real glass has, and the composition may really crystallise or unmix. VASP then calculated the cells in r²SCAN+rVV10 at one k-point, without spin. A cell counts as relaxed if no force is over 0.15 eV/Å. A learned potential proposes how the ions follow a strain or a field, and directions in which it slides are pinned. That can leave one cell's modulus a fifth too high. The moduli are Voigt's averages, an upper bound. Neighbours are counted within 1.32 times the cation's usual distance to its three nearest anions, and their means are over the cations. The mean bond length averages each kind of bond's median. The formation energy is from the elements' crystals and molecules, whose runs had their own cutoff and k-meshes, with no correction. The electrons' responses are plain r²SCAN's. The spectrum is of independent electrons on a finer mesh, with the empty bands raised by HSE06's shift. Tauc's line is fitted where α is 30,000 to 200,000 per cm, and no gap is given where it ends well below the cells' lowest transitions. The index is at 633 nm, from ε∞ in a finite field, with that spectrum's dispersion.", "check_against_measurements": {"summary": "Against measurements on dense films and bulk glasses of oxides and oxynitrides, this method's mean error, and its root-mean-square error in a change, were: density 1% low and 5% (45 cases); Young's modulus 18% low and 21% (29 cases); index 1% high and 3% (34 cases); dielectric constant κ 3% low and 37% (76 cases); Tauc gap 13% low and 23% (31 cases, and 1 with no value). Over amorphous materials of all sorts, they were 1% high and 2% for 50 bond lengths, and 1% high and 13% for 53 coordination numbers. No formation energy or thermal conductivity was compared.", "properties": {"density": {"bar": "met", "least_change_taken_as_resolved": "12%"}, "Young's modulus": {"bar": "missed, with an error in a change of 21% (23% among films), against a bar of 11% and 64% for predicting no change", "least_change_taken_as_resolved": "26%"}, "refractive index": {"bar": "missed, with an error in a change of 4.1% among films, against a bar of 3.5% and 19% for predicting no change", "least_change_taken_as_resolved": "7%"}, "dielectric constant κ": {"bar": "missed, with an error in a change of 37% (45% among films), against a bar of 15% and 90% for predicting no change", "least_change_taken_as_resolved": "57%"}, "Tauc gap": {"bar": "missed, with an error in a change of 23%, against a bar of 9% and 39% for predicting no change", "least_change_taken_as_resolved": "26%"}, "mean bond length": {"bar": "missed, with an error in a change of 2.7% among films, against a bar of 2% and 22% for predicting no change", "least_change_taken_as_resolved": "4%"}, "mean coordination number": {"bar": "missed, with an error in a change of 13% (15% among films), against a bar of 10% and 69% for predicting no change", "least_change_taken_as_resolved": "17%"}}}, "atoms_in_the_cell": {"Al": 14, "Hf": 20, "O": 65, "Zr": 2}, "density_g_per_cm3": 7.239, "youngs_modulus_gpa": 160.289, "mean_coordination": 5.667, "mean_bond_length_angstrom": 2.004, "formation_energy_ev_per_atom": -3.548, "bulk_modulus_gpa": 158.76, "shear_modulus_gpa": 60.181, "failures": [], "structure_from_the_learned_potential": {"cubic_cell_side_angstrom": 10.596, "positions_angstrom": {"Al": [[9.355, 7.26, 8.218], [9.268, 6.026, 0.542], [1.288, 4.902, 6.214], [1.336, 8.561, 7.153], [8.909, 4.922, 3.686], [4.252, 0.487, 9.629], [4.935, 4.539, 3.353], [2.379, 0.313, 1.936], [8.26, 2.432, 5.88], [7.174, 3.794, 0.732], [10.169, 7.078, 5.111], [10.16, 2.53, 3.296], [5.508, 1.095, 6.536], [5.715, 7.049, 4.52]], "Hf": [[10.404, 10.553, 4.709], [10.503, 1.232, 8.095], [7.674, 9.585, 3.473], [3.983, 8.295, 2.34], [2.896, 2.451, 4.152], [7.175, 9.081, 10.252], [3.24, 2.966, 7.492], [1.552, 2.681, 0.293], [4.872, 4.732, 9.437], [9.431, 0.631, 1.081], [3.52, 9.754, 5.307], [7.086, 9.143, 6.951], [1.532, 5.414, 2.764], [7.083, 1.505, 9.301], [6.652, 6.646, 1.646], [6.738, 2.076, 3.261], [4.033, 7.767, 8.511], [9.286, 4.301, 8.496], [0.61, 8.407, 2.058], [1.524, 9.727, 9.864]], "O": [[0.532, 9.903, 8.073], [8.391, 0.119, 9.989], [1.724, 1.785, 7.925], [0.095, 6.516, 1.521], [8.302, 9.543, 1.611], [6.201, 3.172, 9.923], [2.382, 3.589, 5.734], [1.76, 7.779, 8.85], [10.451, 7.582, 6.808], [5.586, 8.337, 1.028], [8.6, 4.496, 10.509], [3.344, 10.227, 3.281], [10.459, 2.368, 1.556], [9.609, 1.287, 6.222], [3.575, 6.328, 9.964], [10.555, 4.29, 3.339], [5.879, 8.714, 8.672], [6.69, 1.821, 5.344], [0.376, 0.931, 10.171], [7.786, 3.676, 7.004], [1.057, 6.091, 4.906], [1.424, 9.719, 5.613], [8.942, 2.313, 8.83], [10.423, 4.262, 6.877], [8.524, 3.183, 4.158], [8.787, 6.046, 4.963], [6.935, 7.743, 3.438], [3.105, 8.274, 6.749], [10.199, 6.245, 9.437], [0.522, 3.787, 9.501], [5.351, 9.96, 6.12], [7.015, 0.61, 7.535], [5.067, 3.924, 7.443], [8.007, 7.296, 0.215], [8.402, 8.69, 8.438], [5.702, 5.278, 4.844], [8.426, 9.637, 5.396], [3.131, 4.437, 3.425], [6.467, 7.417, 6.092], [4.885, 6.338, 2.709], [2.423, 2.071, 2.202], [4.636, 1.444, 8.171], [3.201, 3.544, 9.55], [0.804, 1.729, 4.319], [2.832, 0.882, 0.104], [8.361, 5.633, 2.18], [3.477, 9.608, 9.155], [5.368, 6.221, 8.154], [7.744, 2.071, 1.276], [4.853, 2.707, 3.707], [10.57, 9.018, 0.292], [10.199, 8.458, 3.899], [6.195, 0.174, 3.148], [8.998, 0.84, 3.339], [2.472, 9.192, 1.145], [2.245, 7.31, 2.72], [6.375, 3.979, 2.37], [5.838, 0.242, 10.333], [8.196, 5.986, 7.878], [6.05, 5.342, 0.32], [3.747, 1.303, 5.732], [2.294, 5.176, 7.681], [4.387, 8.204, 4.325], [0.631, 10.462, 2.459], [1.859, 4.635, 0.928]], "Zr": [[6.57, 5.334, 6.753], [1.654, 5.6, 9.554]]}}, "structure_relaxed_by_dft": {"cubic_cell_side_angstrom": 10.585, "positions_angstrom": {"Al": [[9.348, 7.264, 8.217], [9.254, 6.016, 0.545], [1.305, 4.92, 6.202], [1.336, 8.551, 7.133], [8.902, 4.897, 3.69], [4.26, 0.484, 9.627], [4.918, 4.525, 3.352], [2.37, 0.32, 1.924], [8.243, 2.413, 5.875], [7.159, 3.799, 0.738], [10.143, 7.081, 5.1], [10.157, 2.516, 3.294], [5.502, 1.09, 6.532], [5.699, 7.037, 4.507]], "Hf": [[10.384, 10.542, 4.726], [10.493, 1.23, 8.112], [7.687, 9.56, 3.463], [3.977, 8.296, 2.335], [2.884, 2.441, 4.143], [7.183, 9.078, 10.247], [3.238, 2.964, 7.47], [1.565, 2.683, 0.282], [4.859, 4.728, 9.436], [9.422, 0.645, 1.074], [3.517, 9.745, 5.302], [7.072, 9.132, 6.95], [1.527, 5.415, 2.76], [7.077, 1.52, 9.28], [6.647, 6.639, 1.653], [6.721, 2.063, 3.248], [4.03, 7.754, 8.502], [9.271, 4.308, 8.482], [0.609, 8.403, 2.049], [1.527, 9.706, 9.847]], "O": [[0.545, 9.899, 8.047], [8.395, 0.136, 9.968], [1.732, 1.78, 7.952], [0.079, 6.503, 1.544], [8.318, 9.532, 1.598], [6.182, 3.171, 9.923], [2.363, 3.585, 5.721], [1.757, 7.771, 8.828], [10.434, 7.577, 6.798], [5.585, 8.332, 1.032], [8.581, 4.495, 10.487], [3.317, 10.233, 3.285], [10.445, 2.381, 1.551], [9.605, 1.288, 6.223], [3.568, 6.332, 9.966], [10.553, 4.274, 3.352], [5.88, 8.694, 8.669], [6.678, 1.805, 5.332], [0.383, 0.923, 10.168], [7.779, 3.662, 6.998], [1.053, 6.103, 4.888], [1.421, 9.697, 5.596], [8.935, 2.319, 8.82], [10.432, 4.296, 6.883], [8.517, 3.161, 4.156], [8.77, 6.035, 4.956], [6.937, 7.726, 3.438], [3.106, 8.271, 6.742], [10.184, 6.247, 9.436], [0.519, 3.786, 9.484], [5.342, 9.944, 6.127], [7.018, 0.606, 7.52], [5.064, 3.913, 7.432], [7.999, 7.286, 0.229], [8.399, 8.693, 8.437], [5.695, 5.265, 4.833], [8.414, 9.624, 5.399], [3.12, 4.425, 3.421], [6.442, 7.411, 6.083], [4.872, 6.338, 2.719], [2.411, 2.082, 2.188], [4.647, 1.44, 8.171], [3.193, 3.545, 9.539], [0.811, 1.712, 4.313], [2.844, 0.886, 0.104], [8.344, 5.591, 2.177], [3.486, 9.595, 9.151], [5.355, 6.212, 8.148], [7.736, 2.073, 1.276], [4.841, 2.689, 3.709], [10.57, 8.97, 0.265], [10.16, 8.459, 3.886], [6.194, 0.152, 3.134], [8.996, 0.829, 3.34], [2.474, 9.185, 1.138], [2.242, 7.306, 2.71], [6.347, 3.966, 2.366], [5.85, 0.241, 10.319], [8.181, 5.996, 7.869], [6.032, 5.337, 0.33], [3.742, 1.311, 5.744], [2.323, 5.176, 7.667], [4.387, 8.208, 4.32], [0.622, 10.458, 2.421], [1.861, 4.636, 0.922]], "Zr": [[6.558, 5.331, 6.743], [1.652, 5.589, 9.545]]}}, "run_times": ["melt and quench on the learned potential PET-MAD-S 1.6 (with VASP's single points, to correct its pressure), 6 runs (96 to 104 atoms): 3,709 to 7,655 s each on 4 vCPUs (AMD EPYC, Intel Xeon).", "r²SCAN+rVV10 relaxation in VASP, 6 runs (96 to 104 atoms): 221 to 781 s each on 16 vCPUs (AMD EPYC, Intel Xeon).", "r²SCAN response to a field in VASP, 4 runs (96 to 104 atoms): 679 to 1,730 s each on 16 vCPUs (AMD EPYC, Intel Xeon).", "r²SCAN+rVV10 force constants in VASP, 4 runs (96 to 104 atoms): 613 to 805 s each on 16 vCPUs (AMD EPYC, Intel Xeon).", "r²SCAN+rVV10 elastic constants in VASP, 6 runs (96 to 104 atoms): 943 to 1,498 s each on 16 vCPUs (AMD EPYC).", "HSE06 levels in VASP, 4 runs (96 to 104 atoms): 176 to 244 s each on 16 vCPUs (AMD EPYC).", "r²SCAN optical spectrum in VASP, 4 runs (96 to 104 atoms): 468 to 826 s each on 16 vCPUs (AMD EPYC, Intel Xeon)."]}